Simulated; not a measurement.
{"formula": "Ba3InBi", "space_group": "C2/m", "property": "plasma frequency and Fermi velocity", "method": {"name": "r²SCAN+rVV10", "program": "The DFT code and BoltzTraP2 26.3.1", "known_error": "In our tests on 28 metals, its plasma frequencies missed the measured ones by 13% in the median and were mostly too high, most of all in the magnets Fe and FeSn, at 1.7 and 2.6 times the measured."}, "notes": ["BoltzTraP2 interpolated the bands from 390 irreducible k-points. The sums over the Fermi surface are at 300 K, without spin–orbit coupling. The plasma frequency is Drude's, unscreened. All electrons are taken to have one mean free path λ, which isn't calculated. Correlations that make electrons heavier are left out."], "structure": {"cell": {"a": 12.726, "b": 5.427, "c": 12.291, "beta": 98.31}, "sites": [["Ba", "4i", 0.0966, 0, 0.3959], ["Ba", "4i", 0.2602, 0, 0.7275], ["Ba", "4i", 0.4021, 0, 0.0984], ["In", "4i", 0.4082, 0, 0.4109], ["Bi", "4i", 0.123, 0, 0.1114]], "relaxed_in": "r²SCAN+rVV10", "starting_structure": "a calculated one from the Alexandria database"}, "values": {"plasma_frequency_eV": 1.63, "rms_fermi_velocity_1e5_m_per_s": 2.23, "resistivity_times_mean_free_path_1e-16_ohm_m2": 43.9, "lowest_plasma_frequency_eV": 1.49, "highest_plasma_frequency_eV": 1.74, "resistivity_times_mean_free_path_along_best_axis_1e-16_ohm_m2": 41.4, "resistivity_times_mean_free_path_along_worst_axis_1e-16_ohm_m2": 47.9}, "ground_state": {"method": "r²SCAN+rVV10", "program": "dft", "energy_above_hull_meV_per_atom": 123, "magnetic_order": "none"}, "notes_on_the_results": {"notes": ["The plasma frequency is 1.74 eV at 13° from the normal to the bc plane, 1.67 along b and 1.49 at 13° from c, with a root mean square of 1.63. On their own k-mesh, these sums have 0.86 states per eV and atom at the Fermi level.", "The resistivity times λ is 41.4 × 10⁻¹⁶ Ω m² at 9° from the normal to the bc plane, 42.9 along b and 47.9 at 9° from c, with a harmonic mean of 43.9."]}, "run_times": {"this_property": ["r²SCAN+rVV10 single point with band energies, 5 runs (10 atoms, 120 k-points): from 9 s (bands at 53 k-points) to 45 s (bands at 320 k-points) on 16 vCPUs, summing to 2.1 min.", "BoltzTraP2, band interpolation and Boltzmann transport, 3 runs (10 atoms, 5 bands): from 3 s (53 irreducible k-points) to 3 s (390 irreducible k-points) on 4 vCPUs (AMD EPYC), summing to 9 s.", "Together these used 34 vCPU-minutes."]}}